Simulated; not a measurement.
{"series": "dissociative adsorption, as the crystal changes (reaction: SiH₄(g) → SiH₃* + H*; face: (111)-2×2 with adatoms; cover of the other sites: none; site: an adatom and the nearest rest atom)", "what_changes": "the crystal", "about": "These values are gathered from the members' own records, and the series may have further members that aren't given here. A pair of members is compared in the methods that have both. The methods disagree on it if two put it in opposite orders, each by more than any stated margin, and it's otherwise too close to tell if one is within that margin. Signs are counted likewise. A percentage is null where the mean size is within the margin. Agreement between methods doesn't show that they're right.", "quantities": [{"quantity": "the barrier from the lowest earlier minimum on the surface to the saddle, in eV", "methods_and_checks": ["Plane-wave PAW DFT on slabs in the DFT code, with no zero-point terms. A learned potential proposed the structures, r²SCAN+rVV10 converged them, and any other method is a single point on those. This sort of step missed our check against measurements. Against 3 measured activation energies of hydrides' and HCl's sticking on Si(001) and Ge(001), with zero-point terms added and the lowest of our mechanisms for each, r²SCAN+rVV10 was off by 0.33 eV on average (98% of their mean size), and too low in each. On the same structures the error was 0.26 eV (77%) in HSE06-D3(BJ), 0.21 eV (62%) in rev-vdW-DF2, 0.19 eV (57%) in RPBE. An apparent activation energy of sticking is only a rough measure of the saddle's energy from the gas. RPBE has no dispersion term, so can put a state that dispersion binds, as it does a large adsorbed molecule, far too high. The methods' agreement is therefore also counted without it."], "members": [{"member": "Ge, at an adatom and the nearest rest atom (bare Ge and bare Ge)", "r²SCAN+rVV10": 0.79, "HSE06-D3(BJ)": 0.82, "rev-vdW-DF2": 0.92, "RPBE": 1.0}, {"member": "Si, at an adatom and the nearest rest atom (bare Si and bare Si)", "r²SCAN+rVV10": 0.74, "HSE06-D3(BJ)": 0.73, "rev-vdW-DF2": 0.76, "RPBE": 0.74}], "agreement": {"margin": 0.03, "all methods but RPBE": {"on_each_member's_sign": {"agree": 2, "disagree": 0}, "on_each_pair's_order": {"agree": 1, "disagree": 0}}, "all methods": {"on_each_member's_sign": {"agree": 2, "disagree": 0}, "on_each_pair's_order": {"agree": 1, "disagree": 0}}, "HSE06-D3(BJ) against r²SCAN+rVV10": {"on_each_member's_sign": {"agree": 2, "disagree": 0}, "on_each_pair's_order": {"agree": 1, "disagree": 0}, "mean_difference": 0.01, "mean_absolute_difference_as_percent_of_the_mean_size": 2.6, "mean_absolute_difference_in_changes_between_members_as_percent_of_their_mean_size": 80.0}, "rev-vdW-DF2 against r²SCAN+rVV10": {"on_each_member's_sign": {"agree": 2, "disagree": 0}, "on_each_pair's_order": {"agree": 1, "disagree": 0}, "mean_difference": 0.075, "mean_absolute_difference_as_percent_of_the_mean_size": 9.8, "mean_absolute_difference_in_changes_between_members_as_percent_of_their_mean_size": 220.0}, "RPBE against r²SCAN+rVV10": {"on_each_member's_sign": {"agree": 2, "disagree": 0}, "on_each_pair's_order": {"agree": 1, "disagree": 0}, "mean_difference": 0.105, "mean_absolute_difference_as_percent_of_the_mean_size": 13.7, "mean_absolute_difference_in_changes_between_members_as_percent_of_their_mean_size": 420.0}}}, {"quantity": "the largest rise on the whole way from the reactants to the products, any desorption included, in eV", "methods_and_checks": ["Plane-wave PAW DFT on slabs in the DFT code, with no zero-point terms. A learned potential proposed the structures, r²SCAN+rVV10 converged them, and any other method is a single point on those. This sort of step missed our check against measurements. Against 3 measured activation energies of hydrides' and HCl's sticking on Si(001) and Ge(001), with zero-point terms added and the lowest of our mechanisms for each, r²SCAN+rVV10 was off by 0.33 eV on average (98% of their mean size), and too low in each. On the same structures the error was 0.26 eV (77%) in HSE06-D3(BJ), 0.21 eV (62%) in rev-vdW-DF2, 0.19 eV (57%) in RPBE. An apparent activation energy of sticking is only a rough measure of the saddle's energy from the gas. RPBE has no dispersion term, so can put a state that dispersion binds, as it does a large adsorbed molecule, far too high. The methods' agreement is therefore also counted without it."], "members": [{"member": "Ge, at an adatom and the nearest rest atom (bare Ge and bare Ge)", "r²SCAN+rVV10": 0.79, "HSE06-D3(BJ)": 0.82, "rev-vdW-DF2": 0.92, "RPBE": 1.14}, {"member": "Si, at an adatom and the nearest rest atom (bare Si and bare Si)", "r²SCAN+rVV10": 0.74, "HSE06-D3(BJ)": 0.73, "rev-vdW-DF2": 0.76, "RPBE": 0.87}], "agreement": {"margin": 0.03, "all methods but RPBE": {"on_each_member's_sign": {"agree": 2, "disagree": 0}, "on_each_pair's_order": {"agree": 1, "disagree": 0}}, "all methods": {"on_each_member's_sign": {"agree": 2, "disagree": 0}, "on_each_pair's_order": {"agree": 1, "disagree": 0}}, "HSE06-D3(BJ) against r²SCAN+rVV10": {"on_each_member's_sign": {"agree": 2, "disagree": 0}, "on_each_pair's_order": {"agree": 1, "disagree": 0}, "mean_difference": 0.01, "mean_absolute_difference_as_percent_of_the_mean_size": 2.6, "mean_absolute_difference_in_changes_between_members_as_percent_of_their_mean_size": 80.0}, "rev-vdW-DF2 against r²SCAN+rVV10": {"on_each_member's_sign": {"agree": 2, "disagree": 0}, "on_each_pair's_order": {"agree": 1, "disagree": 0}, "mean_difference": 0.075, "mean_absolute_difference_as_percent_of_the_mean_size": 9.8, "mean_absolute_difference_in_changes_between_members_as_percent_of_their_mean_size": 220.0}, "RPBE against r²SCAN+rVV10": {"on_each_member's_sign": {"agree": 2, "disagree": 0}, "on_each_pair's_order": {"agree": 1, "disagree": 0}, "mean_difference": 0.24, "mean_absolute_difference_as_percent_of_the_mean_size": 31.4, "mean_absolute_difference_in_changes_between_members_as_percent_of_their_mean_size": 440.0}}}, {"quantity": "the saddle's energy from the gas, in eV", "methods_and_checks": ["Plane-wave PAW DFT on slabs in the DFT code, with no zero-point terms. A learned potential proposed the structures, r²SCAN+rVV10 converged them, and any other method is a single point on those. This sort of step missed our check against measurements. Against 3 measured activation energies of hydrides' and HCl's sticking on Si(001) and Ge(001), with zero-point terms added and the lowest of our mechanisms for each, r²SCAN+rVV10 was off by 0.33 eV on average (98% of their mean size), and too low in each. On the same structures the error was 0.26 eV (77%) in HSE06-D3(BJ), 0.21 eV (62%) in rev-vdW-DF2, 0.19 eV (57%) in RPBE. An apparent activation energy of sticking is only a rough measure of the saddle's energy from the gas. RPBE has no dispersion term, so can put a state that dispersion binds, as it does a large adsorbed molecule, far too high. The methods' agreement is therefore also counted without it."], "members": [{"member": "Ge, at an adatom and the nearest rest atom (bare Ge and bare Ge)", "r²SCAN+rVV10": 0.54, "HSE06-D3(BJ)": 0.45, "rev-vdW-DF2": 0.68, "RPBE": 1.14}, {"member": "Si, at an adatom and the nearest rest atom (bare Si and bare Si)", "r²SCAN+rVV10": 0.49, "HSE06-D3(BJ)": 0.37, "rev-vdW-DF2": 0.49, "RPBE": 0.87}], "agreement": {"margin": 0.03, "all methods but RPBE": {"on_each_member's_sign": {"agree": 2, "disagree": 0}, "on_each_pair's_order": {"agree": 1, "disagree": 0}}, "all methods": {"on_each_member's_sign": {"agree": 2, "disagree": 0}, "on_each_pair's_order": {"agree": 1, "disagree": 0}}, "HSE06-D3(BJ) against r²SCAN+rVV10": {"on_each_member's_sign": {"agree": 2, "disagree": 0}, "on_each_pair's_order": {"agree": 1, "disagree": 0}, "mean_difference": -0.105, "mean_absolute_difference_as_percent_of_the_mean_size": 20.4, "mean_absolute_difference_in_changes_between_members_as_percent_of_their_mean_size": 60.0}, "rev-vdW-DF2 against r²SCAN+rVV10": {"on_each_member's_sign": {"agree": 2, "disagree": 0}, "on_each_pair's_order": {"agree": 1, "disagree": 0}, "mean_difference": 0.07, "mean_absolute_difference_as_percent_of_the_mean_size": 13.6, "mean_absolute_difference_in_changes_between_members_as_percent_of_their_mean_size": 280.0}, "RPBE against r²SCAN+rVV10": {"on_each_member's_sign": {"agree": 2, "disagree": 0}, "on_each_pair's_order": {"agree": 1, "disagree": 0}, "mean_difference": 0.49, "mean_absolute_difference_as_percent_of_the_mean_size": 95.1, "mean_absolute_difference_in_changes_between_members_as_percent_of_their_mean_size": 440.0}}}, {"quantity": "the adsorption energy, in eV", "methods_and_checks": ["Plane-wave PAW DFT on slabs in the DFT code, with no zero-point terms. A learned potential proposed the structures, r²SCAN+rVV10 converged them, and any other method is a single point on those. This sort of step missed our check against measurements. Against 3 measured activation energies of hydrides' and HCl's sticking on Si(001) and Ge(001), with zero-point terms added and the lowest of our mechanisms for each, r²SCAN+rVV10 was off by 0.33 eV on average (98% of their mean size), and too low in each. On the same structures the error was 0.26 eV (77%) in HSE06-D3(BJ), 0.21 eV (62%) in rev-vdW-DF2, 0.19 eV (57%) in RPBE. An apparent activation energy of sticking is only a rough measure of the saddle's energy from the gas. RPBE has no dispersion term, so can put a state that dispersion binds, as it does a large adsorbed molecule, far too high. The methods' agreement is therefore also counted without it."], "members": [{"member": "Ge, at an adatom and the nearest rest atom (bare Ge and bare Ge)", "r²SCAN+rVV10": -0.25, "HSE06-D3(BJ)": -0.37, "rev-vdW-DF2": -0.24, "RPBE": 0.14}, {"member": "Si, at an adatom and the nearest rest atom (bare Si and bare Si)", "r²SCAN+rVV10": -0.25, "HSE06-D3(BJ)": -0.37, "rev-vdW-DF2": -0.27, "RPBE": 0.13}], "agreement": {"margin": 0.03, "all methods but RPBE": {"on_each_member's_sign": {"agree": 2, "disagree": 0}, "on_each_pair's_order": {"agree": 0, "disagree": 0, "too_close_to_tell": 1}}, "all methods": {"on_each_member's_sign": {"agree": 0, "disagree": 2}, "on_each_pair's_order": {"agree": 0, "disagree": 0, "too_close_to_tell": 1}}, "HSE06-D3(BJ) against r²SCAN+rVV10": {"on_each_member's_sign": {"agree": 2, "disagree": 0}, "on_each_pair's_order": {"agree": 0, "disagree": 0, "too_close_to_tell": 1}, "mean_difference": -0.12, "mean_absolute_difference_as_percent_of_the_mean_size": 48.0, "mean_absolute_difference_in_changes_between_members_as_percent_of_their_mean_size": null}, "rev-vdW-DF2 against r²SCAN+rVV10": {"on_each_member's_sign": {"agree": 2, "disagree": 0}, "on_each_pair's_order": {"agree": 0, "disagree": 0, "too_close_to_tell": 1}, "mean_difference": -0.005, "mean_absolute_difference_as_percent_of_the_mean_size": 6.0, "mean_absolute_difference_in_changes_between_members_as_percent_of_their_mean_size": null}, "RPBE against r²SCAN+rVV10": {"on_each_member's_sign": {"agree": 0, "disagree": 2}, "on_each_pair's_order": {"agree": 0, "disagree": 0, "too_close_to_tell": 1}, "mean_difference": 0.385, "mean_absolute_difference_as_percent_of_the_mean_size": 154.0, "mean_absolute_difference_in_changes_between_members_as_percent_of_their_mean_size": null}}}, {"quantity": "the reaction energy, in eV", "methods_and_checks": ["Plane-wave PAW DFT on slabs in the DFT code, with no zero-point terms. A learned potential proposed the structures, r²SCAN+rVV10 converged them, and any other method is a single point on those. This sort of step missed our check against measurements. Against 3 measured activation energies of hydrides' and HCl's sticking on Si(001) and Ge(001), with zero-point terms added and the lowest of our mechanisms for each, r²SCAN+rVV10 was off by 0.33 eV on average (98% of their mean size), and too low in each. On the same structures the error was 0.26 eV (77%) in HSE06-D3(BJ), 0.21 eV (62%) in rev-vdW-DF2, 0.19 eV (57%) in RPBE. An apparent activation energy of sticking is only a rough measure of the saddle's energy from the gas. RPBE has no dispersion term, so can put a state that dispersion binds, as it does a large adsorbed molecule, far too high. The methods' agreement is therefore also counted without it."], "members": [{"member": "Ge, at an adatom and the nearest rest atom (bare Ge and bare Ge)", "r²SCAN+rVV10": -0.9, "HSE06-D3(BJ)": -1.09, "rev-vdW-DF2": -0.55, "RPBE": -0.23}, {"member": "Si, at an adatom and the nearest rest atom (bare Si and bare Si)", "r²SCAN+rVV10": -1.91, "HSE06-D3(BJ)": -2.13, "rev-vdW-DF2": -1.7, "RPBE": -1.34}], "agreement": {"margin": 0.03, "all methods but RPBE": {"on_each_member's_sign": {"agree": 2, "disagree": 0}, "on_each_pair's_order": {"agree": 1, "disagree": 0}}, "all methods": {"on_each_member's_sign": {"agree": 2, "disagree": 0}, "on_each_pair's_order": {"agree": 1, "disagree": 0}}, "HSE06-D3(BJ) against r²SCAN+rVV10": {"on_each_member's_sign": {"agree": 2, "disagree": 0}, "on_each_pair's_order": {"agree": 1, "disagree": 0}, "mean_difference": -0.205, "mean_absolute_difference_as_percent_of_the_mean_size": 14.6, "mean_absolute_difference_in_changes_between_members_as_percent_of_their_mean_size": 3.0}, "rev-vdW-DF2 against r²SCAN+rVV10": {"on_each_member's_sign": {"agree": 2, "disagree": 0}, "on_each_pair's_order": {"agree": 1, "disagree": 0}, "mean_difference": 0.28, "mean_absolute_difference_as_percent_of_the_mean_size": 19.9, "mean_absolute_difference_in_changes_between_members_as_percent_of_their_mean_size": 13.9}, "RPBE against r²SCAN+rVV10": {"on_each_member's_sign": {"agree": 2, "disagree": 0}, "on_each_pair's_order": {"agree": 1, "disagree": 0}, "mean_difference": 0.62, "mean_absolute_difference_as_percent_of_the_mean_size": 44.1, "mean_absolute_difference_in_changes_between_members_as_percent_of_their_mean_size": 9.9}}}]}